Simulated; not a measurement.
{"formula": "LiH2SeI", "space_group": "Pmma", "property": "spin–orbit splittings at the band edges", "method": {"name": "r²SCAN with spin–orbit coupling", "program": "dft", "known_error": "In our tests on 11 semiconductors with no atom heavier than tellurium, r²SCAN's split-off energies were typically 5% under the measured ones (in Carrier and Wei, arXiv:cond-mat/0403409), while its gaps are usually too narrow, and its spin splittings have had only one test against measurement (Sakano et al., arXiv:1205.3005)."}, "notes": ["The bands, and so the gap, were made self-consistent with spin–orbit coupling, with no atom moved.", "The crystal has an inversion, which with time reversal keeps every level twofold, so no band's spins are split.", "Coordinates of k are in the reciprocal axes of the conventional cell.", "The remaining notes are on the crystal's structure and ground state.", "The gap in r²SCAN+rVV10 is typically 20 to 30% too narrow, by our tests.", "With spin–orbit coupling a gap in r²SCAN+rVV10 is usually too narrow, so it needn't be nearer the real one than the gap without."], "values": {"r²SCAN_gap_without_the_coupling_eV": 3.65, "r²SCAN_gap_with_the_coupling_eV": 3.48, "valence_top_at": "Γ", "conduction_bottom_at": "zone-boundary point k = (0, 0.5, 0.5)", "valence_spin_splitting_meV": 0, "valence_spin_splitting_coefficient_α_eV_Å": 0, "conduction_spin_splitting_meV": 0, "conduction_spin_splitting_coefficient_α_eV_Å": 0}, "structure": {"cell": {"a": 7.297, "b": 4.261, "c": 6.673}, "sites": [["Li", "2a", 0, 0, 0], ["H", "4k", 0.25, 0.2453, 0.4625], ["Se", "2e", 0.25, 0, 0.3063], ["I", "2f", 0.25, 0.5, 0.8438]], "relaxed_in": "r²SCAN+rVV10", "starting_structure": "a calculated one, made by putting other elements into a structure from the Materials Project or the Crystallography Open Database and relaxing it with the learned potential PET-OMat"}, "ground_state": {"method": "r²SCAN+rVV10", "program": "dft", "energy_above_hull_meV_per_atom": 22, "magnetic_order": "none"}, "notes_on_the_results": {"notes": ["Without the coupling, neither edge is a threefold level that lies clear of the other bands, so no split-off energy is given."]}, "run_times": {"this_property": ["r²SCAN single point, 2 runs (10 atoms): 7 s (48 k-points) and 12 s (200 k-points) on 4 vCPUs (Intel Xeon).", "r²SCAN single point with band energies, 2 runs (10 atoms, 48 k-points): 14 s (bands at 23 k-points) and 18 s (bands at 80 k-points) on 4 vCPUs (Intel Xeon).", "r²SCAN+SOC single point with band energies (10 atoms, 48 k-points, with a search for the band edges over many further k-points): 7 s on 16 vCPUs (AMD EPYC).", "Together these used 5.3 vCPU-minutes."]}}